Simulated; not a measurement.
{"formula": "Li7NpSe6", "space_group": "R3", "property": "magnetic ground state among collinear orders", "method": {"name": "r²SCAN", "program": "dft", "known_error": "On compounds of Ce, Yb and the actinides in our tests, it told rightly whether a magnet has a net moment or is an antiferromagnet in 29 of 41, and gave moments to 30 of 43 that have no magnetic order."}, "notes": ["The moments are spins alone, and a site's is that within a sphere whose radius is about 0.4 of its atom's shortest bond.", "A label such as Se1 counts that element's sites, in the structure's order.", "The values with spin–orbit coupling rest on a further run, with no atom moved and the spins started along c. All the others leave it out. A small change in an actinide's spin doesn't show that the coupling matters little.", "A partly filled 5f shell has several states in r²SCAN, and a calculation can end in one that is up to 0.1 eV per atom above the lowest, with another gap and another ranking of the magnetic orders.", "The moments on neptunium are the spins alone, without the orbital moment, which opposes the spin and is usually as large or larger. The real moments on neptunium, and their order, may be quite different, or they may vanish.", "r²SCAN puts the filled 5f levels of neptunium too high and the empty ones too low, so the real gap may be much wider than r²SCAN's.", "With spin–orbit coupling a gap in r²SCAN is usually too narrow, so it needn't be nearer the real one than the gap without."], "caution": "Some of these results are doubtful; see the notes after them.", "values": {"magnetic_order": "antiferromagnetic", "kind_of_order_is_decided_in_this_method": true, "net_moment_μB_per_formula_unit": 0.0, "site_moments_μB": {"Np": [2.6, -2.6], "Se1": [0.08, -0.08], "Se2": [0.07, -0.07]}, "with_spin_orbit": {"sizes_of_spin_moments_μB": {"Np": 2.38}}, "without_it_on_the_same_k_points": {"sizes_of_spin_moments_μB": {"Np": 2.6}}, "list_of_orders": [{"order": "the ground state's order (spins opposed in 2/3 of the Np–Np pairs at 7.27 Å and 1/3 at 7.78 Å)", "energy_meV_per_magnetic_atom": -2.4}, {"order": "spins opposed in 2/3 of the Np–Np pairs at 7.27 Å and 2/3 at 7.78 Å", "energy_meV_per_magnetic_atom": -1.9}, {"order": "parallel spins", "energy_meV_per_magnetic_atom": 0}, {"order": "spins opposed in none of the Np–Np pairs at 7.27 Å and all at 7.78 Å", "energy_meV_per_magnetic_atom": 1.5}]}, "structure": {"cell": {"a": 7.268, "c": 19.659}, "sites": [["Li", "3a", 0, 0, 0], ["Li", "9b", 0.0029, 0.7054, 0.5525], ["Li", "9b", 0.0082, 0.3643, 0.4568], ["Np", "3a", 0, 0, 0.3378], ["Se", "9b", 0.0301, 0.6753, 0.0863], ["Se", "9b", 0.0369, 0.341, 0.9232]], "relaxed_in": "r²SCAN", "starting_structure": "a guess, made by putting other elements into a known structure and scaling its cell"}, "ground_state": {"method": "r²SCAN", "program": "dft", "energy_above_hull_meV_per_atom": 70}, "notes_on_the_results": {"notes": ["By their coarse meshes of k-points, the list's energies can be several meV off.", "Spins are opposed in 2/3 of the Np–Np pairs at 7.27 Å and in 1/3 at 7.78 Å. The spins form alternating (101) layers, 6.0 Å apart. With its spins parallel, the net moment is 2.00 μB per formula unit, which counts the spin outside the spheres too.", "This is the lowest state found from five collinear starts. The list's distances and energies, per Np, are from rougher runs with fewer k-points, on the structure relaxed from parallel spins. With the full k-points, and relaxed only where that promised a gain, this state lies 2.5 meV per Np below parallel spins. Relaxing this order promised next to no gain, so its structure is the one to which the parallel start relaxed. The list leaves out the state without moments, which lies at +1105.", "The ground state's band edges weren't searched for again with spin–orbit coupling, so its gap with that may be too wide."]}}